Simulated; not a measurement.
{"material": "rutile TiO₂ with 1 Ba for Ti and 2 Ta for Ti in 8 formula units, in the lowest arrangement found, stress-free", "wanted": "its permittivity, soft modes and gap, as a capacitor's dielectric", "series": ["rutile TiO₂ with 1 Ba for Ti in 8 formula units, made neutral, in the lowest arrangement found, stress-free: what makes it neutral changes", "rutile TiO₂ with 1 M for Ti and 2 Ta for Ti in 8 formula units, in the lowest arrangement found, stress-free: M changes", "rutile TiO₂ with 1 Ba for Ti and 2 M for Ti in 8 formula units, in the lowest arrangement found, stress-free: M changes", "rutile TiO₂ with n times 1 Ba for Ti and 2 Ta for Ti, in the lowest arrangement found, stress-free: the share changes"], "method": "Plane-wave PAW DFT in VASP 6.6.1 (a patched build, r10 and r13), at 0 K and without spin, in a neutral periodic cell, Ti₅BaTa₂O₁₆. It has a cutoff of 600 eV, mostly the GW potentials, a correction for Pulay stress, and 16 k-points, moved a quarter of a step off Γ. The learned potential PET-MAD relaxed all 12 distinct arrangements of the added and missing atoms. It then searched for distortions from 202 shaken starts, and PBEsol relaxed its lowest 5 minima and went on from the lowest. The arrangements had two searches, of which the second and longer favoured symmetric ones, and replaced the first only if PBEsol put it 3 meV per formula unit lower. As the cell repeats, its added Ta and Ba atoms form endless rows of sites under 4.7 Å apart, with the arrangement that is lowest in r²SCAN+rVV10 and the LDA. As the cell repeats, its added Ta and Ba atoms form an endless network of sites under 4.7 Å apart, with the arrangement that is lowest in PBEsol. Each functional relaxed the atoms and the lattice itself, and went on downhill wherever a vibration at Γ was unstable, alone or with a strain, whose stiffness was taken from the learned potential. So only distortions with this cell's period were tried. PBEsol had put another form of the rutile cell, with 2.1% less volume, within 6 meV per formula unit of its own, so r²SCAN+rVV10 and the LDA then relaxed it too. Since the functionals then had different forms of the rutile cell, PBEsol relaxed another functional's form too. That gave no minimum of this phase over 0.5 meV per formula unit below the one that each functional already had, which may be such a form itself. Each functional's values are for the lowest minimum of this phase that it reached, to within 0.5 meV per formula unit, and any force constants that it takes from PBEsol are for PBEsol's own relaxation of that form or of its start. Force constants are by central differences: along all 69 directions in PBEsol, and along the soft and polar ones (14 in r²SCAN+rVV10 and 13 in the LDA) in the others, with PBEsol's between the rest. Optical permittivities and Born charges are by perturbation theory, which VASP doesn't have for meta-GGAs. So each permittivity that is labelled r²SCAN+rVV10 has that functional's structure and forces, but PBEsol's optical part and Born charges on that structure. For fields of 1 MV/cm, the atoms are relaxed at fixed strain under the field's forces on their zero-field Born charges, with the symmetry that the field leaves. Gaps are on a finer mesh through Γ. A hybrid's is for the r²SCAN+rVV10 structure, as PBEsol's gap there plus the hybrid's change from it on a coarse mesh. The dielectric-dependent hybrid is PBE0 with its share of exact exchange set to 1 over PBEsol's mean optical permittivity there.", "definitions": "Permittivities are relative and at fixed strain, for one domain with classical ions at 0 K, and have no part from moving walls, hopping defects or carriers. a, b and c are the conventional axes of the ideal rutile structure, as this cell deforms them. Where it shears them, values along a, b and c are along the three perpendicular directions that lie nearest to them. A mean is a third of the trace. A numerical range is for every force constant being 0.1 eV/Å² stiffer or softer, and a permittivity is given as over a value where a direction that carries a dipole is too flat to resolve. The permittivity between two fields is the change in electric displacement over the change in field, each applied to the relaxed cell. An axis's soft mode is the lowest transverse vibration that gives at least a tenth of the ions' permittivity along it, or else the one that gives most. Where several give about a tenth, a slight change in the forces can change which that is. A negative frequency is an imaginary one. A polar distortion is one that allows a polarisation which the ions on their ideal sites wouldn't, and may be only a dopant's off-centring. Shifts are from the nearest ideal sites, less the anions' mean shift. Their polarisation has no part from the electrons, and includes that of the atoms that move around a dopant or vacancy, which isn't ferroelectricity. Space groups hold within 0.012 Å, and coordinations are Hoppe's effective ones. A cell's framework is the bonds of the cations on Ti's sites, up to 1.3 times each one's mean length. The cell counts as its phase while it keeps most of the ideal framework's bonds, gains few others, and keeps roughly its shape, so it may be tilted, distorted, or rebuilt around a dopant.", "known_errors": ["Against measurements, where the first method is judged by marks that were set beforehand. In these checks alone, a cell with any polar distortion counts as having a 1/ε of 0, since none of the measured crystals is ferroelectric.", "1/ε of rutile, anatase, SnO₂ and GeO₂ at room temperature, in r²SCAN+rVV10, PBEsol and the LDA: 7 values are off by a mean 27%, 31% and 21%, or with signs −23%, −31% and −19% (mark 20%). That misses.", "1/ε of rutile, titanates and BaZrO₃ under 50 K, in r²SCAN+rVV10, PBEsol and the LDA: 6 values are off by a mean 32%, 49% and 31%, or with signs −27%, −49% and −2.7% (mark 20%). That misses.", "1/ε between undoped oxides or their axes, in r²SCAN+rVV10, PBEsol and the LDA: 20 changes are off by 23%, 24% and 26% of their mean size (mark 50%); the sign is right in 20, 20 and 20 of 20 (mark 80%). That passes. Scored again afterwards, with each polar cell's own permittivity: 20 changes are off by 24%, 26% and 26% of their mean size; the sign is right in 20, 19 and 20 of 20.", "1/ε with doping or alloying, in rutile, perovskites and MgO, where Al in rutile has only a sign, in r²SCAN+rVV10, PBEsol and the LDA: 7 changes are off by 132%, 122% and 136% of their mean size (mark 50%); the sign is right in 8, 5 and 7 of 10 (mark 80%). That misses. Scored again afterwards, with each polar cell's own permittivity: 7 changes are off by 62%, 72% and 63% of their mean size; the sign is right in 8, 6 and 7 of 10.", "SrTiO₃'s permittivity between ±1 MV/cm at room temperature, from a fit that is probably extrapolated, and which of two directions in rutile a field lowers more, in r²SCAN+rVV10, PBEsol and the LDA: 1 value is off by 39%, 54% and 17%, or with signs 39%, 54% and 17% (mark 30%); the sign is right in 1, 1 and 1 of 1 (mark 100%). That misses.", "Undoped oxides' soft modes at room temperature, in r²SCAN+rVV10, PBEsol and the LDA: 11 values are off by a mean 17%, 27% and 15%, or with signs −14%, −27% and −9% (mark 15%). That misses.", "Undoped oxides' lattice constants at room temperature, in r²SCAN+rVV10, PBEsol and the LDA: 12 values are off by a mean 0.2%, 0.3% and 1.2%, or with signs −0.2%, −0.3% and −1.2% (mark 0.5%). That passes.", "Undoped oxides' optical permittivity, which for the first method is PBEsol's on its structure, in r²SCAN+rVV10, PBEsol and the LDA: 7 values are off by a mean 15%, 16% and 15%, or with signs 15%, 16% and 15% (mark 10%). That misses.", "Undoped oxides' gaps, mostly optical ones, in HSE06, the dielectric-dependent hybrid, r²SCAN+rVV10, PBEsol and the LDA: 18 values are off by a mean 8%, 6%, 29%, 42% and 40%, or with signs −2.6%, 3.0%, −29%, −42% and −40% (mark 10%); 11 changes are off by 38%, 20%, 38%, 48% and 43% of their mean size (mark 50%); the sign is right in 10, 11, 10, 9 and 10 of 11 (mark 80%). That passes.", "Undoped rutile TiO₂ is much too soft here. Its permittivity in r²SCAN+rVV10 is about 270 along a and 440 along c, against a measured 90 and 167 at room temperature, and 115 and 251 at 4 K (Samara and Peercy). So it probably turns polar too readily with strain or dopants. In PBEsol even the stress-free crystal distorts, by its vibration at (½, ½, ¼), which the real one doesn't.", "A ferroelectric cell's permittivity is that of one frozen domain. So a dopant or strain that makes it more polar can lower it here, and yet raise it at room temperature, by bringing the Curie point nearer. No such permittivity has a check against measurements.", "A finer k-mesh moved a soft mode's force constant by up to 0.1 eV/Å² in rutile, anatase and SrTiO₃, which is about 3% of a permittivity of 100, and 30% of one of 1,000. Equivalent axes can differ by as much. Four cases were repeated whole on finer meshes, which moved their gaps by under 1%.", "In the first 63 repeats in Quantum ESPRESSO, with other potentials, PBEsol's 1/ε differed by a median 3%. Soft crystals differed more: KTaO₃'s permittivity was about 330 here and 2,500 there, and BaO's 109 and 75.", "A doped cell is one arrangement, and not an average over them. So the arrangement, and the cell's shape, can decide the sign of a change, and of a trend with the share.", "The learned potential slightly favours polar forms. Of the first 135 cells that were searched again from another seed, two ended lower, by 1 and 4 meV per formula unit. "], "doubts": ["Some of these results are doubtful; see the notes after them."], "static_permittivity_along_a_b_c": {"r²SCAN+rVV10": [24.2, 24.2, 27.9], "PBEsol": [25.1, 25.1, 27.9], "LDA": [25.4, 25.4, 28.2]}, "mean_static_permittivity": {"r²SCAN+rVV10": 25.4, "PBEsol": 26.0, "LDA": 26.3}, "principal_static_permittivities": {"r²SCAN+rVV10": [9.86, 28.0, 38.5], "PBEsol": [10.3, 27.9, 40.0], "LDA": [9.85, 28.2, 40.9]}, "optical_permittivity_along_a_b_c": {"PBEsol on the r²SCAN+rVV10 structure": [4.85, 4.85, 5.66], "PBEsol": [4.7, 4.7, 5.43], "LDA": [4.89, 4.89, 5.72]}, "along each form's most polarisable axis (c in r²SCAN+rVV10 and the LDA, by r²SCAN+rVV10's values; c in PBEsol)": {"static_permittivity's_numerical_range": {"r²SCAN+rVV10": [27.5, 28.4], "PBEsol": [27.5, 28.3], "LDA": [27.7, 28.7]}, "permittivity_between_fields_of_±1_MV_per_cm": {"r²SCAN+rVV10": 27.9, "PBEsol": 27.9, "LDA": 28.2}, "polarisation_gained_in_each_field_uC_per_cm2": {"r²SCAN+rVV10": [2.36, 2.41], "PBEsol": [2.35, 2.41], "LDA": [2.38, 2.43]}, "energy_stored_in_each_field_J_per_cm3": {"r²SCAN+rVV10": [1.17, 1.21], "PBEsol": [1.17, 1.21], "LDA": [1.19, 1.22]}}, "soft_mode_along_a_b_c_per_cm": {"r²SCAN+rVV10": [261, 261, 99], "PBEsol": [40, 40, 90], "LDA": [38, 38, 98]}, "its_share_of_the_ions'_permittivity": {"r²SCAN+rVV10": [0.34, 0.34, 0.14], "PBEsol": [0.14, 0.14, 0.11], "LDA": [0.16, 0.16, 0.17]}, "the_cell's_lowest_and_highest_optical_vibration_per_cm": {"PBEsol": [40, 888]}, "gap_eV": {"r²SCAN+rVV10": 3.18, "PBEsol": 2.93, "LDA": 2.82, "HSE06": 4.4, "dielectric-dependent hybrid": 4.62}, "dielectric-dependent_hybrid's_share_of_exact_exchange": 0.195, "space_group": {"r²SCAN+rVV10": "Cm, with a polar distortion", "PBEsol": "Cm, with a polar distortion", "LDA": "Cm, with a polar distortion"}, "a_b_c_A": {"r²SCAN+rVV10": [5.162, 5.162, 3.05], "PBEsol": [5.286, 5.286, 3.068], "LDA": [5.15, 5.15, 3.01]}, "angles_deg": {"r²SCAN+rVV10": [91.9, 91.9, 77.2], "PBEsol": [92.1, 92.1, 74.4], "LDA": [92.9, 92.9, 76.7]}, "volume_per_formula_unit_A3": {"r²SCAN+rVV10": 39.6, "PBEsol": 41.25, "LDA": 38.76}, "mean_polar_shift_of_Ti_along_a_b_c_A": {"r²SCAN+rVV10": [0.161, 0.161, 0.031], "PBEsol": [0.121, 0.121, 0.088], "LDA": [0.16, 0.16, 0.022]}, "polarisation_of_the_ions'_shifts_by_formal_charges_uC_per_cm2": {"r²SCAN+rVV10": 23.2, "PBEsol": 29.3, "LDA": 22.9}, "what_explains_them_in_r²SCAN+rVV10": {"by_element": {"Ti": {"mean_bond_A": 1.899, "shortest_bond_A": 1.735, "coordination": 4.8, "largest_shift_A": 0.78, "mean_PBEsol_born_charge_along_a_b_c_e": [4.62, 4.62, 5.76]}, "Ta": {"mean_bond_A": 1.958, "shortest_bond_A": 1.841, "coordination": 5.3, "largest_shift_A": 0.26, "mean_PBEsol_born_charge_along_a_b_c_e": [6.27, 6.27, 7.97]}, "Ba": {"mean_bond_A": 2.551, "shortest_bond_A": 2.452, "coordination": 5.5, "largest_shift_A": 0.73, "mean_PBEsol_born_charge_along_a_b_c_e": [2.8, 2.8, 3.26]}, "O": {"largest_shift_A": 0.71, "mean_PBEsol_born_charge_along_a_b_c_e": [-2.4, -2.4, -3.0]}}, "framework's_bonds": {"ideal": 48, "lost": 4, "new": 3}, "valence_edge": {"over_the_mean_potential_at_the_oxygen_cores_eV": 122.4, "elements'_shares": {"O": 0.98}}, "conduction_edge": {"over_the_mean_potential_at_the_oxygen_cores_eV": 125.58, "elements'_shares": {"Ti": 0.82, "Ta": 0.12, "O": 0.06}}}, "changes": {"from": "rutile TiO₂, stress-free", "1000 over the mean static permittivity": {"r²SCAN+rVV10": 36.2, "PBEsol": 36.3, "LDA": 33.9, "methods_agree_on_the_sign": "yes"}, "the permittivity between fields of ±1 MV/cm along the most polarisable axis": {"r²SCAN+rVV10": -276.1, "PBEsol": -387.1, "LDA": -243.8, "methods_agree_on_the_sign": "yes"}, "the gap, in eV": {"r²SCAN+rVV10": 0.97, "PBEsol": 1.06, "LDA": 0.98, "HSE06": 1.0, "dielectric-dependent hybrid": 1.62, "methods_agree_on_the_sign": "yes"}}, "r²SCAN+rVV10_structure": {"cell_A": [[5.703, 5.703, -0.155], [4.556, -4.556, 0.0], [-5.028, -0.472, -6.021]], "fractional_positions": {"Ti": "0.4022 0.8828 0.7655; 0.3295 0.2612 0.5223; 0.6514 0.1090 0.2179; 0.6335 0.7329 0.4658; 0.5786 0.5074 0.0149", "Ta": "0.1061 0.6388 0.2776; 0.8353 0.3579 0.7157", "Ba": "0.0651 0.9850 0.9699", "O": "0.4246 0.1954 0.7729; 0.4246 0.5775 0.7729; 0.1303 0.7793 0.5587; 0.4120 0.7339 0.4678; 0.1567 0.3651 0.3196; 0.1567 0.9545 0.3196; 0.0911 0.4891 0.9783; 0.7799 0.0421 0.6757; 0.7799 0.6336 0.6757; 0.5321 0.2444 0.4888; 0.8919 0.2491 0.4982; 0.6123 0.4268 0.2356; 0.3836 0.0015 0.0031; 0.6925 0.0017 0.0034; 0.6123 0.8088 0.2356; 0.8179 0.5222 0.0445"}}, "notes_on_the_results": {"doubts": ["The rutile cell ends in another form in PBEsol than in r²SCAN+rVV10 and the LDA, so their values are for different structures, in which some distances differ by about 1.0 Å or more, even at one volume.", "From some starts the learned potential relaxed the rutile cell into another structure, which it put about 47 meV per formula unit lower, so that cell is probably only metastable.", "The rutile cell is partly rebuilt, since in r²SCAN+rVV10 and the LDA its framework has 3 bonds that the ideal phase lacks.", "The rutile cell is partly rebuilt, since in PBEsol its framework has 2 bonds that the ideal phase lacks.", "The functionals end in different forms of the rutile cell, whose framework's bonds number 47 in r²SCAN+rVV10, 45 in PBEsol and 48 in the LDA."]}, "run_times": ["a search with the learned potential PET-MAD, 3 runs (24 atoms): 96 to 179 s each on 16 vCPUs (AMD EPYC, Intel Xeon).", "a search with the learned potential PET-MAD, 3 runs (24 atoms): 220 to 234 s each on 32 vCPUs (AMD EPYC).", "PBEsol relaxation in VASP, 15 runs (24 atoms): 132 to 1,223 s each on 16 vCPUs (AMD EPYC, Intel Xeon).", "PBEsol forces on displaced atoms in VASP, 19 runs (24 atoms): 786 to 1,870 s each on 16 vCPUs (AMD EPYC, Intel Xeon).", "r²SCAN+rVV10 relaxation in VASP, 7 runs (24 atoms): 406 to 2,020 s each on 16 vCPUs (AMD EPYC, Intel Xeon).", "PBEsol permittivity and Born charges by perturbation theory in VASP, 4 runs (24 atoms): 959 to 1,263 s each on 16 vCPUs (AMD EPYC, Intel Xeon).", "r²SCAN+rVV10 forces on displaced atoms in VASP, 16 runs (24 atoms): 840 to 1,773 s each on 16 vCPUs (AMD EPYC, Intel Xeon).", "LDA relaxation in VASP, 5 runs (24 atoms): 192 to 891 s each on 16 vCPUs (AMD EPYC, Intel Xeon).", "LDA forces on displaced atoms in VASP, 7 runs (24 atoms): 113 to 3,452 s each on 16 vCPUs (AMD EPYC, Intel Xeon).", "r²SCAN+rVV10 relaxation under constant forces in VASP, 2 runs (24 atoms): 1,475 to 1,681 s each on 16 vCPUs (AMD EPYC).", "r²SCAN+rVV10 levels on a fine mesh in VASP (24 atoms): 1,014 s on 16 vCPUs (Intel Xeon).", "PBEsol relaxation under constant forces in VASP, 2 runs (24 atoms): 442 to 693 s each on 16 vCPUs (AMD EPYC).", "PBEsol levels on a fine mesh in VASP, 5 runs (24 atoms): 275 to 603 s each on 16 vCPUs (AMD EPYC, Intel Xeon).", "LDA permittivity and Born charges by perturbation theory in VASP (24 atoms): 1,381 s on 16 vCPUs (AMD EPYC).", "LDA relaxation under constant forces in VASP, 2 runs (24 atoms): 527 to 537 s each on 16 vCPUs (AMD EPYC).", "LDA levels on a fine mesh in VASP (24 atoms): 433 s on 16 vCPUs (AMD EPYC).", "HSE06 single point in VASP, 4 runs (24 atoms): 1,042 to 1,867 s each on 32 vCPUs (AMD EPYC, Intel Xeon).", "dielectric-dependent hybrid single point in VASP (24 atoms): 1,315 s on 32 vCPUs (AMD EPYC).", "a relaxation with the learned potential PET-MAD (24 atoms): 50 s on 8 vCPUs (AMD EPYC)."]}